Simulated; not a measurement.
{"property": "core-level binding energies and their shifts (XPS)", "surface": "α-cristobalite SiO₂(101) with 4.9 single silanols per nm²", "species": "Ta(OMe)5 (pentamethoxotantalum), adsorbed whole. Its Ta is bonded to 1 O of the surface. It accepts 2 hydrogen bonds.", "structure_from": "r²SCAN+rVV10 in our DFT code relaxed it, after a search with a learned potential. It's the lowest structure found in which the adsorbate stays whole, and its reactions, which may lead lower, weren't searched for. In that functional it lies at -1.42 eV from the clean slab and the free adsorbate.", "series": ["Core levels after adsorption of compounds of Ta on α-cristobalite SiO₂(101) with 4.9 single silanols per nm², changing the ligands", "Core levels after adsorption of Ta(OMe)5 on the metals, nitrides and oxides that meet in selective deposition, changing the surface"], "slab": "The slab was cut from the bulk crystal, with two sheets of tetrahedra. Its lowest layers are held at the bulk's places, and their cut bonds are capped with H. Its top was annealed with the learned potential PET-MAD-S 1.6, and r²SCAN+rVV10 then chose among several forms. Here its cell has 69 O, 32 Si, 31 H, Ta and 5 C in all, on 1.63 nm², which makes 0.61 of the added species per nm².", "definition": "A binding energy is the energy that takes one electron out of that atom's core shell, with the other electrons relaxed and the nuclei held, as in the main line of an X-ray photoelectron spectrum (XPS). It counts from the clean face's vacuum level, with the substrate's own lines held where they are on the clean face, as spectra are aligned in practice. A measured spectrum counts from the sample's Fermi level, and so lies several eV lower, so it's the distances between the lines here, the substrate's included, that compare with one. A shift is this line less the other, so that a positive one is a higher binding energy. Its initial-state part is the change in the depth of the shell's Kohn–Sham level without a hole, and its final-state part is the rest, which is negative where the hole is better screened. Satellites, multiplets and vibrations are left out.", "method": "Plane-wave PAW DFT in VASP 6.6.1, in r²SCAN, HSE06 and PBEsol, all on that one structure, with a cutoff of 450 eV, real-space projectors, Gaussian smearing of 0.05 eV, the Γ point, and the Coulomb kernel cut off across the vacuum. The PAW files are O, Si_GW, H, Ta_pv and C. Each energy is the difference of two self-consistent total energies, with and without the hole (ΔSCF). The hole is spherical and has no spin, and the rest of the core is frozen. The runs have no spin. The electron leaves the slab. Our own classical correction turns the thin slab, with a hole in every cell, into a thick solid with one hole. It treats the hole as a charge in a layered dielectric (after Komsa and Pasquarello, Phys. Rev. Lett. 110, 095505, 2013), whose permittivity is the slab's own answer to a field in r²SCAN. With a hole the bands' fillings are held, with few or no empty bands, so VASP's warnings of too few bands and of their order are expected. The energy is minimised until a step gains under 3 meV, or for at most 16 steps (twice, if those still gain over 30), in PBEsol from the ground state's orbitals, and then in each other functional from the last one's. That aims at the state which grows out of the ground state, though where the hole pulls an empty level down, electrons can drift into it. Charges are Bader's, from critic2, and count the hole's own. They're only a rough guide to a shift, since a hole makes its atom's basin swell, and the border between two atoms of one element moves easily. So a species' gain of Bader electrons overstates what the hole draws from the slab, most of all where its atom is bonded to the surface. A bond here is a distance within about 0.4 Å of the sum of two covalent radii.", "scale": "The calculation gives only differences, so each functional is made to match one measured line of each element, which no shift depends on: Ta 4f7/2 at 21.6 eV from the Fermi level in tantalum (as given by the X-Ray Data Booklet), with HSE06 made to match r²SCAN on TaCl5 gas instead; O 1s at 539.9 eV in H2O gas (as given by Ozaki et al., 2016); C 1s at 290.84 eV in CH4 gas (as given by Wang and Chong, 2025); Si 2p3/2 at 107.1 eV in SiH4 gas (our estimate from the 107.3 eV that Ozaki et al., 2016 give for Si 2p, which we take for the doublet's centre). ", "known_errors": "Our lab check was on OH, water and small molecules on oxides, half of them on TiO₂. r²SCAN missed 14 measured shifts between two lines of one element in one sample by 0.30 eV on average, or 11% of their mean size (HSE06 by 0.31 eV and PBEsol by 0.29 eV), and by 1.1 at most, and had the right sign in 14 of the 14 of 0.2 eV or more. It missed 4 distances between lines of unlike elements by 0.34 eV on average, or 0.16% (HSE06 by 0.26 eV and PBEsol by 0.53 eV), and by 0.5 at most. That met our own marks. It had no case like this one, with such a species on this sort of substrate, so these values' errors may be larger. A transition metal's own line in a compound is less sure: r²SCAN missed 6 measured shifts of Ti, Cr, Fe and Co between gases by 0.45 eV on average, or 18% (HSE06 by 0.30 eV). The scale of Ta is set in a metallic crystal, and carries over to other materials less well. On such scales r²SCAN's binding energies of gases were off from measurements by -0.1 to +0.1 eV for Sn, -1.2 to -0.3 eV for Ti, -1.1 to -0.3 eV for Cr, +0.3 to +0.4 eV for Fe and +0.2 to +0.9 eV for Co (at most 0.3%), and no other element was tested. A distance between such a line and another element's has that error too, and shifts between like compounds should be surer. On the molecules by which we chose the PAW files, r²SCAN's shifts differed on average from those of all-electron PySCF, whose whole core relaxes, by 0.19 eV for Ta (6%; 3 molecules; 0.07 eV in the final-state part alone), 0.03 eV for O (2%; 8 molecules; 0.05 eV in the final-state part alone), 0.05 eV for C (1%; 10 molecules; 0.03 eV in the final-state part alone) and 0.18 eV for Si (7%; 6 molecules; 0.11 eV in the final-state part alone). In tests on a few insulators and semiconductors, a line moved by 0.03 eV on average and 0.16 at most with the holes twice as far apart, at the same coverage (21 holes, in PBEsol); by 0.03 eV on average and 0.10 at most with a thicker slab (9 holes, in PBEsol); by 0.01 eV on average and 0.08 at most with a finer k-mesh (15 holes, in PBEsol); by 0.03 eV on average and 0.13 at most with a cutoff of 600 eV and exact projectors (9 holes, in r²SCAN). Between our thin slabs of one compound, the distance of the substrate's own lines from each other varies by up to about 0.4 eV (0.7 in SrTiO₃). No shift of a surface species from a free molecule was checked against measurements, and such a one also has the error of the face's vacuum level. The lines are for this coverage, and include the field of the species in the other cells. In three PBEsol tests outside metals, a quarter of the coverage moved a line by 0.14 to 0.37 eV, or 14 to 27% of the species' change to the vacuum level. A line also depends on its structure: bonds 0.02 Å shorter moved one molecule's Hf 4f by 0.22 eV.", "substrate": {"about": "Its own lines are of a hole on one atom near the clean slab's middle, which is only 4 Å under its outermost atoms, moved by their initial-state shifts to the mean of that element's atoms there.", "binding_energy_eV": {"Si 2p3/2": {"r²SCAN": 108.64, "HSE06": 108.69, "PBEsol": 108.4}, "O 1s": {"r²SCAN": 537.97, "HSE06": 537.95, "PBEsol": 537.94}}, "electronic_permittivity_in_the_slab's_middle_in_r²SCAN": 2.2, "change_of_the_vacuum_level_from_the_clean_face's_in_r²SCAN_eV": -0.34}, "lines": [{"line": "Ta 4f7/2", "atom": "Ta1", "which_is": "Ta in Ta(OMe)5, bonded to 5 O, and to O of the surface", "atoms_like_it_with_itself": 1, "bond_lengths_ang": {"O": [1.88, 1.91, 1.94, 1.96, 1.97], "surface O": [2.34]}, "height_over_the_clean_face's_outermost_heavy_atom_ang": 2.2, "binding_energy_eV": {"r²SCAN": 31.37, "HSE06": 31.45, "PBEsol": 30.77}, "shifts": [{"from": "free Ta(OMe)5's Ta bonded to 5 O", "eV": {"r²SCAN": -0.02, "HSE06": -0.01, "PBEsol": -0.08}, "initial-state_part_in_r²SCAN_eV": 0.62, "final-state_part_in_r²SCAN_eV": -0.64}], "in_r²SCAN": {"bader_charge_without_and_with_the_hole_e": [2.91, 2.77], "species'_gain_of_bader_electrons_with_the_hole": 0.1, "correction_for_the_hole's_images_already_included_eV": 2.3}}, {"line": "O 1s", "atom": "O2", "which_is": "O in Ta(OMe)5, bonded to C and Ta", "atoms_like_it_with_itself": 5, "bond_lengths_ang": {"C": [1.42], "Ta": [1.97]}, "hydrogen_bonds": ["accepted from O, 1.57 Å from the H"], "height_over_the_clean_face's_outermost_heavy_atom_ang": 1.6, "binding_energy_eV": {"r²SCAN": 536.79, "HSE06": 536.78, "PBEsol": 536.88}, "shifts": [{"from": "the substrate's own line", "eV": {"r²SCAN": -1.19, "HSE06": -1.17, "PBEsol": -1.06}, "initial-state_part_in_r²SCAN_eV": -0.64, "final-state_part_in_r²SCAN_eV": -0.55}, {"from": "free Ta(OMe)5's O bonded to C and Ta", "eV": {"r²SCAN": -0.21, "HSE06": -0.23, "PBEsol": -0.22}, "initial-state_part_in_r²SCAN_eV": 0.36, "final-state_part_in_r²SCAN_eV": -0.57}], "in_r²SCAN": {"bader_charge_without_and_with_the_hole_e": [-1.19, -0.7], "species'_gain_of_bader_electrons_with_the_hole": 0.1, "range_of_the_like_atoms'_initial-state_shifts_from_this_one_eV": [-0.18, 0.27], "correction_for_the_hole's_images_already_included_eV": 2.27}}, {"line": "C 1s", "atom": "C3", "which_is": "C in Ta(OMe)5, bonded to 3 H and O", "atoms_like_it_with_itself": 5, "bond_lengths_ang": {"H": [1.09, 1.1, 1.1], "O": [1.4]}, "height_over_the_clean_face's_outermost_heavy_atom_ang": 2.4, "binding_energy_eV": {"r²SCAN": 291.59, "HSE06": 291.61, "PBEsol": 291.51}, "shifts": [{"from": "free Ta(OMe)5's C bonded to 3 H and O", "eV": {"r²SCAN": -0.25, "HSE06": -0.27, "PBEsol": -0.27}, "initial-state_part_in_r²SCAN_eV": 0.39, "final-state_part_in_r²SCAN_eV": -0.64}], "in_r²SCAN": {"bader_charge_without_and_with_the_hole_e": [0.53, -0.54], "species'_gain_of_bader_electrons_with_the_hole": 0.06, "range_of_the_like_atoms'_initial-state_shifts_from_this_one_eV": [-0.27, 0.14], "correction_for_the_hole's_images_already_included_eV": 2.31}}, {"line": "O 1s", "atom": "O4", "which_is": "surface O bonded to H and Si, and to Ta of the species", "atoms_like_it_with_itself": 1, "bond_lengths_ang": {"H": [0.97], "Si": [1.65], "species Ta": [2.34]}, "hydrogen_bonds": ["donated to O, 2.24 Å from the H"], "height_over_the_clean_face's_outermost_heavy_atom_ang": 0.0, "binding_energy_eV": {"r²SCAN": 538.97, "HSE06": 538.99, "PBEsol": 538.87}, "shifts": [{"from": "the substrate's own line", "eV": {"r²SCAN": 1.0, "HSE06": 1.04, "PBEsol": 0.93}, "initial-state_part_in_r²SCAN_eV": 0.89, "final-state_part_in_r²SCAN_eV": 0.11}], "in_r²SCAN": {"bader_charge_without_and_with_the_hole_e": [-1.51, null], "correction_for_the_hole's_images_already_included_eV": 2.13}}], "agreement_of_the_functionals": {"shifts_whose_sign_they_agree_on": 4, "shifts_whose_sign_they_disagree_on": 0, "other_shifts_within_0.1_eV_of_zero_in_one_or_more": 1, "their_mean_span": "0.07 eV, or 13% of the shifts' mean size"}, "clean_face's_top_atoms'_binding_energies_in_r²SCAN_eV": ["O bonded to H and Si, 0.3 Å deep: 538.52", "O bonded to 2 Si, 1.3 Å deep: 538.13", "O bonded to 2 Si, 1.9 Å deep: 538.04", "O bonded to 2 Si, 2.9 Å deep: 537.98"], "structure": {"about": "In Å, with z along the outward normal. The atoms with lines are numbered, and the rest of the species and the slab's nearest atoms follow.", "cell_ang": [[12.857, 0.0, 0.0], [-2.052, 12.692, 0.0], [0.0, 0.0, 25.0]], "atoms": ["Ta1 0.00 0.00 0.00", "O2 -1.60 -1.02 -0.55", "C3 2.16 -2.22 0.24", "O4 0.66 -0.60 -2.17", "C -2.02 -2.29 -0.08", "H -2.95 -2.56 -0.57", "H -2.18 -2.26 1.01", "H -1.26 -3.04 -0.30", "O 0.86 -1.71 0.31", "H 2.59 -2.08 -0.76", "H 2.15 -3.29 0.46", "H 2.82 -1.72 0.95", "C 0.12 0.04 3.02", "O -0.50 0.31 1.78", "H 0.44 -1.00 3.06", "H 1.00 0.68 3.14", "H -0.58 0.24 3.83", "C 3.02 1.04 -0.42", "O 1.71 0.83 0.04", "H 3.11 2.03 -0.88", "H 3.30 0.29 -1.16", "H 3.72 0.98 0.42", "C -0.13 2.86 -1.11", "O -0.73 1.59 -0.88", "H -0.85 3.65 -0.86", "H 0.76 2.97 -0.48", "H 0.15 2.96 -2.16", "H 0.59 -1.57 -2.22", "H -2.50 -0.75 -1.81", "Si 0.78 0.19 -3.61", "H -2.50 2.14 -1.68", "H 1.73 -3.84 -2.12", "O -3.15 -0.65 -2.55", "O 0.99 -0.94 -4.74", "O 2.02 1.22 -3.51", "O -0.57 1.00 -3.92", "O 4.16 -3.73 -2.16", "O 0.82 4.60 -4.18", "O -1.71 4.42 -3.50", "O -3.19 2.71 -2.07", "O 0.86 -3.78 -2.53", "O 3.16 -2.13 -3.93", "Si -0.65 5.21 -4.43", "Si -2.94 3.37 -3.52", "H 4.46 -4.64 -2.05", "O 4.55 1.38 -4.17", "Si 2.37 4.95 -3.95", "O -2.24 -2.76 -3.98", "O 3.19 3.56 -4.03", "Si 4.48 -3.00 -3.58", "Si 2.02 -2.14 -5.07"]}, "run_times": ["the ground state of a slab in VASP, in PBEsol and then r²SCAN and then HSE06, with its answer to a field (138 atoms): 1,804 s on 16 vCPUs (AMD EPYC).", "a core hole of a slab in VASP, in PBEsol and then r²SCAN and then HSE06, 4 runs (138 atoms): 821 to 1,239 s each on 16 vCPUs (AMD EPYC, Intel Xeon)."]}